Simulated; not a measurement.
{"material": "amorphous SiO₂/largely crystalline HfO₂ with an oxide layer of 75% Ti and 25% W", "family": "dipole layers between amorphous silica and largely crystalline hafnia", "design": {"dopant": "W", "codopant": "Ti", "share": 75}, "added_cations_1e14_per_cm2": {"Ti": 5.44, "W": 1.81}, "method": "Learned potentials made this structure. NEP89 quenched the two films, and PET-MAD relaxed them, and then, with every mass set to 25 u, melted the middle of the stack at 5000 K, held it at 3200 K for 4.5 ps, cooled it to 1400 K in 9 ps and then to 100 K, and relaxed it. r²SCAN at 500 eV (PAW, Γ point, dipole correction) then relaxed it for up to 12 steps, towards 0.12 eV/Å. Atoms tagged 0 stayed where the potentials put them, and those tagged 2 moved as one body. The undoped stacks' and crystalline oxides' values were calculated beforehand in the DFT code, with the same PAW files. A threshold shift is the vacuum step of a blank, which is the same stack with a layer of HfO₂, less this stack's.", "check_against_measurements": "This method missed its check: for six elements, differences between mean shifts were 0.32 V off, where 0.25 was allowed and predicting no change gives 0.44. That supports a large change's direction, and not its size. The other quantities are unchecked. Measured with Ti alone, in other stacks: about +0.25 V for 1 nm of its oxide (Maeng et al., Applied Physics Letters 96, 082905, 2010). No measured shift was compared for W.", "limits": "There is no silicon channel, gate metal or fixed charge, and the layer was put at the interface by hand. The potentials have no explicit long-range electrostatics. PET-MAD's energies favour large dipoles more than r²SCAN's do, so it probably exaggerates differences between layers. The slab's free faces can set its gap. The melt's height is fixed by an assumed volume for each oxide, which the added thickness mostly repeats.", "note": "This is one small glass. Its step scatters from glass to glass by 0.6 to 1.2 V, depending on the layer, so only the mean of many is a prediction. A state's shares are as the DFT code divides it among the atoms, and another division would give other shares.", "zero_of_the_shifts": "The blank only adds HfO₂ to HfO₂, which should shift nothing, yet its vacuum step lies 0.26 ± 0.05 V from that of the stack with no layer, for an unknown cause. So the zero of these shifts is unsure by about that much, and those from the blank were mostly more negative than the measured ones. This layer's mean shift is negative from the blank and positive from the stack with no layer, so the calculation doesn't show which way it moves a threshold.", "threshold_shift_of_all_cells_V": {"mean": -0.244, "standard_error": 0.078, "cells": 125, "mean_from_the_stack_with_no_layer": 0.011}, "r2SCAN": {"vacuum_step_hafnia_less_silica_eV": -1.296, "slab_gap_eV": 2.932, "highest_filled_state_shares": {"Si": 0.0, "O": 0.95, "Hf": 0.05, "Ti": 0.0, "W": 0.0}, "lowest_empty_state_shares": {"Si": 0.01, "O": 0.26, "Hf": 0.03, "Ti": 0.46, "W": 0.24}, "threshold_shift_V": -0.545, "largest_force_left_eV_per_angstrom": 0.087, "dopants": {"Ti": {"effective_coordination_number": 4.15, "oxygen_bond_angstrom": 1.842, "share_of_its_oxygens_on_Si": 0.39, "share_of_its_oxygens_on_Hf": 0.39}, "W": {"effective_coordination_number": 4.81, "oxygen_bond_angstrom": 1.847, "share_of_its_oxygens_on_Si": 0.3, "share_of_its_oxygens_on_Hf": 0.5}}, "Si_O_Si_bridges": 42, "oxygens_on_one_Si": 12, "O_O_bonds": 0}, "structure_from_the_learned_potentials": {"cell_angstrom": [10.5, 10.5, 30.0], "elements": "Si O O O O Si Si O O O Si O Si O O Si Si O Si Si O O O O O O O Si O O Si O O O O O O O Si O Si Si O O Si O Si O O O O Si O O O O Si O O O Si O O Si O O Si O O Si Si Si O O O O Hf O O Hf Hf O O O O O Hf O O O O O Hf O O O Hf O O O O O O Hf O O Hf Hf Hf O O O O O Hf O O Hf Hf Hf O O Hf O O Hf O O O O Hf Hf O O Hf O Hf O Hf Hf O Hf Hf O O O O O O O O Ti O O Ti O Ti O W Ti Ti O O O O O W Ti O O", "tags": "11111010010010001101010101001101001111001001101010010010000111100101101111211121121112111212112221221111212212122111111222222121212211222212222211111111111111111111111111", "positions_angstrom": [[7.981, 5.392, 14.706], [6.904, 9.875, 11.883], [4.078, 10.132, 11.452], [7.587, 2.411, 13.121], [8.444, 3.884, 15.088], [1.683, 9.349, 6.185], [9.046, 7.203, 9.753], [3.358, 4.165, 8.78], [4.925, 0.256, 5.942], [9.678, 9.701, 12.207], [9.61, 0.079, 6.369], [5.833, 0.377, 8.409], [6.103, 2.425, 12.463], [0.012, 7.313, 9.061], [5.95, 8.423, 5.613], [5.747, 9.278, 8.679], [7.875, 2.373, 10.27], [1.733, 0.356, 12.332], [7.364, 8.308, 6.457], [7.802, 5.364, 11.491], [2.105, 6.207, 8.028], [8.674, 1.207, 15.225], [8.967, 1.576, 6.191], [7.696, 5.381, 13.113], [4.511, 8.769, 7.734], [5.602, 8.467, 10.062], [7.072, 8.589, 8.04], [4.584, 9.181, 6.139], [8.619, 0.999, 10.772], [5.316, 1.15, 13.046], [1.116, 0.447, 8.49], [5.232, 3.71, 12.9], [8.209, 4.13, 6.881], [3.106, 8.949, 5.462], [1.405, 8.205, 12.486], [1.871, 5.693, 10.721], [8.223, 3.904, 10.826], [6.334, 2.267, 10.844], [8.014, 2.541, 7.113], [8.266, 6.064, 8.782], [0.701, 9.651, 12.794], [0.682, 6.831, 7.656], [0.907, 7.991, 6.578], [10.221, 2.523, 13.612], [5.384, 10.135, 12.475], [1.533, 2.036, 8.475], [8.415, 9.943, 11.227], [8.243, 2.182, 8.685], [9.016, 6.398, 11.16], [2.145, 10.183, 7.497], [6.48, 2.259, 6.705], [2.716, 0.465, 11.001], [10.131, 0.107, 7.926], [10.202, 5.732, 7.0], [3.522, 2.893, 20.707], [7.892, 6.78, 6.288], [8.597, 5.654, 7.232], [3.987, 2.076, 7.515], [8.492, 9.428, 6.049], [8.554, 8.731, 10.123], [1.044, 2.892, 14.503], [4.117, 6.306, 9.551], [1.036, 1.911, 15.806], [5.31, 1.259, 7.146], [0.48, 10.253, 5.491], [3.289, 1.828, 10.227], [3.064, 2.584, 8.713], [1.603, 10.355, 9.932], [4.178, 7.316, 11.868], [2.675, 5.5, 9.348], [5.129, 6.986, 10.58], [8.715, 2.51, 14.265], [1.579, 0.614, 18.588], [5.648, 0.635, 18.71], [1.891, 9.315, 22.725], [1.867, 3.133, 18.823], [7.016, 9.673, 19.187], [3.825, 5.47, 20.801], [8.89, 9.315, 22.723], [2.582, 7.861, 16.907], [2.163, 7.221, 20.402], [3.641, 8.989, 24.537], [0.159, 2.67, 20.691], [8.802, 5.445, 18.842], [0.248, 0.13, 20.781], [1.887, 1.342, 22.523], [0.1, 4.203, 19.239], [10.336, 5.299, 20.952], [6.985, 0.188, 20.932], [5.39, 4.063, 22.723], [2.677, 9.819, 16.373], [8.891, 4.067, 22.727], [5.502, 6.676, 20.382], [5.847, 5.664, 18.499], [3.64, 1.296, 24.477], [0.139, 6.548, 24.488], [3.642, 10.428, 23.007], [6.572, 8.814, 17.398], [7.14, 6.547, 24.483], [1.891, 4.067, 22.722], [10.464, 7.92, 20.176], [8.798, 10.474, 19.09], [3.624, 0.366, 20.863], [5.194, 1.688, 20.496], [0.143, 3.737, 24.536], [7.187, 7.911, 20.122], [5.39, 7.842, 24.113], [0.139, 10.43, 23.008], [7.248, 4.009, 18.907], [7.139, 3.737, 24.538], [9.018, 2.905, 18.832], [0.139, 8.99, 24.536], [8.888, 1.343, 22.526], [10.066, 9.819, 17.027], [3.397, 4.354, 19.15], [0.508, 7.356, 17.116], [2.04, 8.492, 18.799], [8.917, 1.589, 20.412], [8.894, 6.632, 20.436], [8.89, 7.843, 24.114], [8.891, 6.594, 22.529], [3.642, 6.547, 24.485], [5.39, 2.591, 24.113], [5.388, 1.342, 22.527], [0.14, 1.297, 24.48], [1.925, 1.611, 20.409], [7.138, 8.988, 24.538], [0.841, 4.481, 14.772], [5.388, 6.59, 22.53], [5.742, 0.357, 15.987], [8.89, 2.592, 24.112], [1.889, 7.844, 24.117], [7.115, 2.67, 20.452], [7.126, 5.376, 20.877], [0.141, 5.182, 23.014], [5.391, 9.313, 22.721], [3.641, 5.18, 23.012], [7.141, 1.296, 24.484], [0.259, 9.556, 18.955], [7.141, 5.179, 23.011], [1.889, 6.594, 22.532], [1.89, 2.592, 24.109], [7.142, 10.43, 23.01], [3.64, 3.738, 24.537], [4.698, 7.78, 16.031], [3.542, 6.143, 17.649], [0.373, 9.769, 14.385], [9.319, 6.332, 15.047], [5.321, 9.213, 13.835], [4.04, 7.966, 20.349], [4.465, 4.636, 15.64], [9.425, 10.069, 15.428], [1.736, 5.627, 19.369], [6.804, 5.984, 15.635], [3.815, 4.109, 13.989], [1.977, 6.725, 15.32], [5.475, 1.9, 17.316], [3.712, 2.011, 16.808], [6.043, 9.158, 15.631], [5.179, 5.973, 16.65], [2.488, 6.763, 12.139], [6.398, 6.024, 10.942], [6.826, 3.017, 17.13], [0.304, 4.734, 17.207], [7.768, 9.059, 15.083], [5.101, 3.134, 18.854], [0.411, 5.944, 15.919], [2.224, 0.989, 16.855], [2.547, 2.797, 13.883], [2.941, 5.475, 13.288]]}, "structure_after_r2SCAN": {"cell_angstrom": [10.5, 10.5, 30.0], "elements": "Si O O O O Si Si O O O Si O Si O O Si Si O Si Si O O O O O O O Si O O Si O O O O O O O Si O Si Si O O Si O Si O O O O Si O O O O Si O O O Si O O Si O O Si O O Si Si Si O O O O Hf O O Hf Hf O O O O O Hf O O O O O Hf O O O Hf O O O O O O Hf O O Hf Hf Hf O O O O O Hf O O Hf Hf Hf O O Hf O O Hf O O O O Hf Hf O O Hf O Hf O Hf Hf O Hf Hf O O O O O O O O Ti O O Ti O Ti O W Ti Ti O O O O O W Ti O O", "tags": "11111010010010001101010101001101001111001001101010010010000111100101101111211121121112111212112221221111212212122111111222222121212211222212222211111111111111111111111111", "positions_angstrom": [[7.945, 5.316, 14.649], [6.898, 9.869, 11.868], [4.067, 10.115, 11.412], [7.584, 2.344, 13.073], [8.439, 3.815, 15.029], [1.683, 9.349, 6.185], [9.05, 7.187, 9.76], [3.358, 4.165, 8.78], [4.925, 0.256, 5.942], [9.675, 9.688, 12.211], [9.61, 0.079, 6.369], [5.833, 0.377, 8.409], [6.099, 2.38, 12.432], [0.012, 7.313, 9.061], [5.95, 8.423, 5.613], [5.747, 9.278, 8.679], [7.873, 2.345, 10.264], [1.724, 0.334, 12.327], [7.364, 8.308, 6.457], [7.785, 5.336, 11.457], [2.105, 6.207, 8.028], [8.668, 1.136, 15.157], [8.967, 1.576, 6.191], [7.636, 5.318, 13.067], [4.511, 8.769, 7.734], [5.602, 8.459, 10.058], [7.072, 8.589, 8.04], [4.584, 9.181, 6.139], [8.627, 0.975, 10.758], [5.296, 1.122, 13.02], [1.116, 0.447, 8.49], [5.244, 3.677, 12.864], [8.209, 4.13, 6.881], [3.106, 8.949, 5.462], [1.407, 8.183, 12.441], [1.875, 5.683, 10.721], [8.209, 3.876, 10.803], [6.328, 2.221, 10.813], [8.014, 2.541, 7.113], [8.266, 6.064, 8.782], [0.704, 9.616, 12.781], [0.682, 6.831, 7.656], [0.907, 7.991, 6.578], [10.212, 2.458, 13.526], [5.367, 10.11, 12.443], [1.533, 2.036, 8.475], [8.414, 9.926, 11.228], [8.243, 2.182, 8.685], [9.014, 6.364, 11.155], [2.145, 10.183, 7.497], [6.48, 2.259, 6.705], [2.706, 0.455, 10.994], [10.131, 0.107, 7.926], [10.202, 5.732, 7.0], [3.366, 2.898, 20.609], [7.892, 6.78, 6.288], [8.597, 5.654, 7.232], [3.987, 2.076, 7.515], [8.492, 9.428, 6.049], [8.549, 8.707, 10.135], [1.045, 2.808, 14.413], [4.114, 6.312, 9.526], [0.992, 1.82, 15.705], [5.31, 1.259, 7.146], [0.48, 10.253, 5.491], [3.279, 1.823, 10.228], [3.064, 2.584, 8.713], [1.594, 10.349, 9.926], [4.18, 7.282, 11.857], [2.675, 5.5, 9.348], [5.128, 6.975, 10.56], [8.721, 2.444, 14.206], [1.478, 0.57, 18.516], [5.518, 0.622, 18.616], [1.72, 9.333, 22.631], [1.712, 3.104, 18.725], [6.883, 9.668, 19.114], [3.656, 5.469, 20.696], [8.718, 9.333, 22.629], [2.491, 7.798, 16.822], [2.009, 7.174, 20.3], [3.47, 9.007, 24.443], [0.002, 2.677, 20.606], [8.665, 5.439, 18.763], [0.088, 0.139, 20.696], [1.715, 1.36, 22.429], [-0.053, 4.192, 19.144], [10.202, 5.316, 20.853], [6.818, 0.197, 20.84], [5.219, 4.081, 22.629], [2.656, 9.752, 16.313], [8.72, 4.085, 22.632], [5.346, 6.675, 20.285], [5.769, 5.67, 18.406], [3.468, 1.314, 24.383], [-0.032, 6.566, 24.394], [3.47, 10.446, 22.913], [6.484, 8.772, 17.334], [6.969, 6.565, 24.389], [1.72, 4.085, 22.628], [10.314, 7.916, 20.103], [8.656, 10.456, 19.0], [3.468, 0.376, 20.767], [5.042, 1.685, 20.396], [-0.028, 3.755, 24.442], [7.033, 7.907, 20.045], [5.218, 7.86, 24.019], [-0.032, 10.448, 22.914], [7.11, 4.002, 18.821], [6.968, 3.755, 24.444], [8.87, 2.884, 18.738], [-0.032, 9.008, 24.442], [8.716, 1.361, 22.432], [9.99, 9.752, 16.964], [3.238, 4.322, 19.049], [0.43, 7.27, 17.001], [1.889, 8.44, 18.7], [8.769, 1.586, 20.315], [8.737, 6.631, 20.348], [8.718, 7.861, 24.02], [8.72, 6.612, 22.435], [3.47, 6.565, 24.391], [5.218, 2.609, 24.019], [5.216, 1.36, 22.433], [-0.032, 1.315, 24.386], [1.771, 1.613, 20.316], [6.967, 9.006, 24.444], [0.87, 4.395, 14.701], [5.216, 6.608, 22.436], [5.689, 0.323, 15.908], [8.719, 2.61, 24.018], [1.718, 7.862, 24.023], [6.966, 2.672, 20.365], [6.971, 5.38, 20.79], [-0.031, 5.2, 22.92], [5.22, 9.331, 22.627], [3.47, 5.198, 22.918], [6.97, 1.314, 24.39], [0.138, 9.542, 18.896], [6.969, 5.197, 22.917], [1.718, 6.612, 22.438], [1.719, 2.61, 24.015], [6.97, 10.448, 22.916], [3.469, 3.756, 24.443], [4.649, 7.71, 15.936], [3.466, 6.109, 17.579], [0.384, 9.693, 14.375], [9.278, 6.277, 14.918], [5.268, 9.163, 13.774], [3.88, 7.954, 20.252], [4.392, 4.549, 15.609], [9.376, 9.979, 15.353], [1.589, 5.596, 19.238], [6.771, 5.884, 15.594], [3.803, 4.022, 13.944], [1.921, 6.685, 15.21], [5.365, 1.879, 17.217], [3.598, 1.972, 16.736], [5.985, 9.115, 15.569], [5.118, 5.924, 16.572], [2.495, 6.728, 12.143], [6.394, 6.006, 10.896], [6.704, 3.013, 17.041], [0.153, 4.673, 17.098], [7.712, 9.002, 15.021], [4.972, 3.132, 18.76], [0.353, 5.869, 15.808], [2.147, 0.9, 16.785], [2.545, 2.698, 13.784], [2.958, 5.402, 13.244]]}, "run_times": ["melt and quench of 2 cells with the learned potential PET-MAD, 64 runs (170 atoms): 3,708 to 6,446 s each on 4 vCPUs (AMD EPYC).", "r²SCAN relaxation, 128 runs (170 atoms): 111 to 1,023 s each on 16 vCPUs (AMD EPYC, Intel Xeon).", "HSE06 single point, 4 runs (170 atoms): 633 to 946 s each on 16 vCPUs (AMD EPYC, Intel Xeon)."]}